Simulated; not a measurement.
{"formula": "LaY3Co8", "space_group": "R3m", "property": "relaxed structure and formation energy", "method": {"name": "r²SCAN", "program": "dft", "known_error": "On magnetic metals in our tests, it missed measured formation enthalpies by 0.08 eV per atom and volumes by 2% on average. Its competing phases and elements may have used any of our builds. Put on one zero, their energies agreed within 0.13 meV per atom in nine of ten, but about one magnetic run in fifty ended in another state."}, "notes": ["A learned potential took the relaxation's first steps, and DFT finished it. No distortion of lower symmetry was looked for, except any that an order of spins or orbitals brings, so the crystal may be unstable against one.", "The hull is built from a list of measured and predicted phases of these elements, in the same method. Most of those were relaxed by a learned potential and then loosely by DFT, which in a few left the potential's cell as it was.", "In our tests the cohesive energies of 22 transition metals missed by 0.4 eV per atom on average, and a compound carries its elements' errors in proportion.", "The states at the Fermi level are averaged over about 0.1 eV.", "A label such as Y1 counts that element's sites, in the structure's order.", "The formation energy is relative to double hcp La, hcp Y (ferromagnetic in r²SCAN, unlike the real metal; the moments lower that metal by about 40 meV per Y atom) and ferromagnetic fcc Co (lower in r²SCAN than its usual form).", "Our list of phases has no other structure of this formula, so none was compared.", "r²SCAN puts the magnetic metals Cr, Fe and Co too low in energy beside many of their compounds, so one that has been made can seem unstable, most of all where that element is among its competing phases. In our tests, the formation energies of CoSb, Co₂P, Zr₂Co, HfCo₂, FeGe, FeSi and Cr₃Si lay about 0.1 to 0.2 eV per atom above measured ones, but those of Pt's alloys with Cr or Fe (CrPt₃, FePt, FePt₃ and Fe₃Pt) lay about as far below.", "r²SCAN can give a metal moments that are too large, or that the real one lacks, and can choose the wrong order."], "values": {"formation_energy_eV_per_atom": -0.033, "energy_above_hull_meV_per_atom": 97, "cohesive_energy_eV_per_atom": 4.54, "band_gap_eV": 0.0, "states_at_fermi_level_per_eV_per_atom": 0.61, "unenhanced_sommerfeld_coefficient_mJ_per_K2_per_mol_of_atoms": 1.43, "density_g_per_cm3": 7.7, "volume_Å3_per_atom": 15.76, "magnetic_order": "ferromagnetic", "kind_of_order_is_decided_in_this_method": true, "net_moment_μB_per_formula_unit": 8.09, "dimensions_of_bonding": 3, "is_polar": true, "nearest_neighbours_Å": {"Co–Co": 2.49, "Y–Co": 2.88, "La–Co": 2.97}, "neighbours": {"La": "12 Co (3 at 2.97, 3 at 3.02 and 6 at 3.08 Å) and 4 Y (1 at 3.11 and 3 at 3.12 Å)", "Y1": "12 Co (3 at 2.88, 6 at 2.97 and 3 at 3.04 Å), 1 La at 3.11 Å and 3 Y at 3.17 Å", "Y2": "12 Co (3 at 2.89, 6 at 2.96 and 3 at 3.04 Å) and 4 Y (1 at 3.10 and 3 at 3.17 Å)", "Y3": "12 Co (3 at 2.97, 3 at 3.02 and 6 at 3.08 Å), 1 Y at 3.10 Å and 3 La at 3.12 Å", "Co1": "6 Co at 2.56 Å, 3 La at 3.02 Å and 3 Y at 3.02 Å [icosahedron]", "Co2": "6 Co at 2.49 Å and 6 Y at 3.04 Å [icosahedron]", "Co3": "6 Co at 2.49 to 2.64 Å, 4 Y (1 at 2.89 and 3 at 2.97 Å) and 2 La at 3.08 Å [icosahedron]", "Co4": "6 Co at 2.49 to 2.65 Å, 5 Y (1 at 2.88, 2 at 2.96 and 2 at 3.08 Å) and 1 La at 2.97 Å [icosahedron]"}, "lowest_mixture_of_other_formulas": [{"formula": "Y3Co8", "space_group": "Im-3m", "share_of_atoms": 0.871, "formation_energy_eV_per_atom": -0.14, "structure_is_by_analogy": true}, {"formula": "La4Co", "space_group": "I4_1/amd", "share_of_atoms": 0.104, "formation_energy_eV_per_atom": -0.05, "structure_is_from": "Alexandria"}, {"formula": "YCo", "space_group": "R-3m", "share_of_atoms": 0.025, "formation_energy_eV_per_atom": -0.116, "structure_is_from": "the Materials Project"}], "energy_above_that_mixture_meV_per_atom": 97}, "structure": {"cell": {"a": 5.18, "c": 24.415}, "sites": [["La", "3a", 0, 0, 0], ["Y", "3a", 0, 0, 0.1276], ["Y", "3a", 0, 0, 0.5037], ["Y", "3a", 0, 0, 0.6306], ["Co", "3a", 0, 0, 0.3156], ["Co", "3a", 0, 0, 0.8157], ["Co", "9b", 0.1635, 0.8365, 0.4017], ["Co", "9b", 0.1707, 0.8293, 0.896]], "relaxed_in": "r²SCAN", "before_relaxation": {"source": "a calculated one from the Alexandria database", "space_group": "R3m", "cell": {"a": 5.108, "c": 25.105}, "sites": [["La", "3a", 0, 0, 0], ["Y", "3a", 0, 0, 0.1251], ["Y", "3a", 0, 0, 0.5007], ["Y", "3a", 0, 0, 0.6254], ["Co", "3a", 0, 0, 0.3125], ["Co", "3a", 0, 0, 0.8132], ["Co", "9b", 0.1655, 0.8345, 0.398], ["Co", "9b", 0.169, 0.831, 0.8944]]}}, "run_times": {"relaxation_and_ground_state": ["The learned potential PET-OMat, first guess at the structure, which DFT may not use (12 atoms): 12 s on 4 vCPUs (AMD EPYC).", "r²SCAN single point, 2 runs (12 atoms, spin-polarised): 47 s (49 k-points) and 73 s (196 k-points, light settings) on 4 vCPUs (AMD EPYC).", "r²SCAN single point (12 atoms, 196 k-points, spin-polarised, light settings): 53 s on 16 vCPUs (AMD EPYC).", "r²SCAN relaxation, 9 runs (spin-polarised): from 26 s (12 atoms, 242 k-points, 5 steps) to 2.4 min (24 atoms, 120 k-points, 12 steps) on 16 vCPUs (AMD EPYC), summing to 7.6 min.", "r²SCAN single point, 11 runs (12 atoms): from 12 s (196 k-points, light settings) to 42 s (196 k-points, spin-polarised, light settings) on 4 vCPUs, summing to 5.8 min.", "r²SCAN single point, 16 runs (spin-polarised): from 18 s (12 atoms, 500 k-points) to 72 s (24 atoms, 240 k-points) on 16 vCPUs (AMD EPYC), summing to 8.8 min.", "r²SCAN single point with band energies (12 atoms, 500 k-points, bands at 150 k-points, spin-polarised): 43 s on 16 vCPUs (AMD EPYC).", "Together these used 5.3 vCPU-hours."]}}